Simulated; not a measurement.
{"formula": "Tm2Ge2O7", "space_group": "P4_12_12", "property": "lattice thermal conductivity", "of": {"temperature_K": 300}, "method": {"name": "the phonons' Boltzmann equation with three-phonon, four-phonon and isotope scattering, and wave-like tunnelling between branches, on forces from r²SCAN", "program": "Our DFT code, phono3py 4.13 and FourPhonon 1.3, with our own scripts for the force constants", "known_error": "In our test of r²SCAN near 300 K on 44 crystals that are bonded in three dimensions, it lay typically 13% above single crystals' measured values and 50% above polycrystals', and one in ten was off by a factor of 2."}, "notes": ["The conductivity is a mean over directions, for the perfect lattice as it is at 0 K, whether or not that survives to this temperature.", "The force constants were fitted to the forces in 36 randomly displaced supercells, with Born charges found by perturbation theory in our DFT code with r²SCAN.", "The strongest bonds set the cubic forces' share, which says little of a loosely held atom.", "The carriers' medians are weighted by the heat that each mode carries, and that of the free path needn't be the product of the other two. These medians follow whichever modes still carry the heat, so more scattering can raise them.", "Branches are counted from the lowest at each wavevector.", "The phonons' mesh has 75 wavevectors, and a listed mode's share of the heat is that of all its equivalent wavevectors together. The modes nearest Γ also stand for the longer waves that the mesh misses, so their shares, and those of the lowest frequencies, depend on the mesh.", "Tunnelling between branches is in the conductivity, and is left out of the shares of the heat and of the medians.", "The 4f levels of Tm, which scatter phonons and hold heat in a real crystal, are left out.", "Wavevectors q are in the reciprocal axes of the conventional cell.", "Our tests of these vibrations against measurement had no crystal with a partly filled 4f shell in the core.", "The remaining notes are on the crystal's structure and ground state.", "A real form can lie above another if it is made at high pressure or temperature. DFT can also misrank two forms, as r²SCAN puts rutile above anatase, and hcp Co above bcc.", "Tm is calculated as trivalent, with its 4f electrons held in the core, so their moment and levels are left out. Its PAW file is pslibrary's, regenerated with an added f projector that was set by agreement with VASP.", "Tm's empty 4f level may really lie below the conduction band, and narrow the gap.", "The gap in r²SCAN is usually too narrow, unless a real 4f level lies inside it."], "caution": "Some of these results are doubtful; see the notes after them.", "values": {"conductivity_W_per_m_K": 4.6, "conductivity_by_axis_W_per_m_K": null, "isotopically_pure_conductivity_W_per_m_K": 4.7, "conductivity_in_100_nm_grains_W_per_m_K": 3.0, "frequency_below_which_heat_is_carried_in_100_nm_grains_cm-1": {"50%": 62, "90%": 125}, "percent_of_heat_by_the_lowest_three_branches_in_100_nm_grains": 60, "lattice_thermal_diffusivity_mm2_per_s": 1.9, "isochoric_heat_capacity_MJ_per_m3_K": 2.46, "heat_carriers": {"median_free_path_nm": 51, "median_speed_km_per_s": 2.6, "median_lifetime_ps": 15, "percent_of_heat_capacity_that_carries_half_the_heat": 0.7}, "frequency_below_which_heat_is_carried_cm-1": {"50%": 55, "90%": 97}, "percent_of_heat_by_frequency_cm-1": {"0 to 40": 30, "40 to 60": 34, "60 to 80": 22, "80 to 100": 5, "100 to 120": 3, "120 to 140": 2, "over 140": 5}, "percent_of_heat_by_branch": {"1": 27, "2": 30, "3": 12, "4": 4, "5": 10, "6": 5, "7 to 132": 13}, "modes_that_carry_the_most_heat": [{"branch": 2, "at": "q = (1/5, 0, 0)", "equivalent_wavevectors": 4, "frequency_cm-1": 28, "speed_km_per_s": 2.7, "lifetime_ps": 72, "percent_of_heat": 9.6}, {"branch": 1, "at": "q = (1/5, 0, 1/3)", "equivalent_wavevectors": 8, "frequency_cm-1": 36, "speed_km_per_s": 2.5, "lifetime_ps": 35, "percent_of_heat": 6.6}, {"branch": 3, "at": "q = (1/5, 0, 0)", "equivalent_wavevectors": 4, "frequency_cm-1": 59, "speed_km_per_s": 4.8, "lifetime_ps": 15, "percent_of_heat": 6.0}, {"branch": 2, "at": "q = (1/5, 0, 1/3)", "equivalent_wavevectors": 8, "frequency_cm-1": 49, "speed_km_per_s": 3.3, "lifetime_ps": 18, "percent_of_heat": 6.0}, {"branch": 1, "at": "q = (1/5, 0, 0)", "equivalent_wavevectors": 4, "frequency_cm-1": 26, "speed_km_per_s": 2.6, "lifetime_ps": 43, "percent_of_heat": 5.3}, {"branch": 5, "at": "q = (1/5, 0, 1/3)", "equivalent_wavevectors": 8, "frequency_cm-1": 73, "speed_km_per_s": 4.2, "lifetime_ps": 9.0, "percent_of_heat": 5.0}, {"branch": 2, "at": "q = (1/5, 1/5, 1/3)", "equivalent_wavevectors": 8, "frequency_cm-1": 55, "speed_km_per_s": 3.2, "lifetime_ps": 15, "percent_of_heat": 4.3}, {"branch": 1, "at": "q = (1/5, 1/5, 1/3)", "equivalent_wavevectors": 8, "frequency_cm-1": 54, "speed_km_per_s": 3.0, "lifetime_ps": 18, "percent_of_heat": 4.2}], "heat_capacity_weighted_anharmonic_linewidth_percent_of_frequency": 1.9, "cubic_forces_at_classical_thermal_displacements_percent_of_harmonic": 14, "four_phonon_percent_of_heat_carrying_phonons_scattering": 8, "tunnelling_percent_of_conductivity": 10}, "structure": {"cell": {"a": 6.727, "c": 12.25}, "sites": [["Tm", "8b", 0.1271, 0.3555, 0.1144], ["Ge", "8b", 0.1009, 0.1502, 0.632], ["O", "4a", 0.8041, 0.8041, 0], ["O", "8b", 0.0356, 0.0783, 0.8714], ["O", "8b", 0.0651, 0.6623, 0.1793], ["O", "8b", 0.1432, 0.321, 0.2938]], "relaxed_in": "r²SCAN", "starting_structure": "a calculated one from the Materials Project"}, "ground_state": {"method": "r²SCAN", "program": "our DFT code", "energy_above_hull_meV_per_atom": 19, "magnetic_order_without_4f_moments": "none"}, "notes_on_the_results": {"notes": ["The values by direction aren't settled, since the mesh of phonons is too coarse for them.", "The conductivity would be 9% higher without four-phonon scattering, and unchanged in the relaxation-time approximation.", "Our own correction for the longest sound waves, which phono3py's mesh samples poorly, gives 21% of the conductivity.", "The grains' walls are taken to scatter every phonon. The conductivity in grains includes 0.48 W/(m K) of tunnelling, which was calculated again with the walls' scattering added to the modes' widths.", "Tunnelling isn't calculated again for the mean values without four-phonon scattering and with one isotope of each element, but is held at 0.48 W/(m K).", "By the fitted force constants, the lowest optical mode at Γ is 59 cm⁻¹, moving the atoms mostly perpendicular to c, with 67% of its kinetic energy on Tm, 18% on Ge and 15% on O; and the lowest mode of the waves that double the cell, at Z, is 35 cm⁻¹, moving the atoms mostly perpendicular to c, with 59% of its kinetic energy on Tm, 24% on Ge and 18% on O. Under 40 cm⁻¹ the fit can be off by tens of cm⁻¹, and can hide a weak instability. A mode can be low because its atoms are heavy, so these shares needn't show which atom is held most loosely.", "A separate calculation of its harmonic spectrum, by frozen waves, found no imaginary mode at its own wavevectors.", "The remaining notes are on the crystal's structure and ground state.", "The crystal lies 19 meV per atom above another structure of this formula, one built by analogy with a form of Ho₂Ge₂O₇, in space group Fd-3m."]}, "run_times": {"this_property": ["Drawing of randomly displaced supercells: 4 s on 4 vCPUs (AMD EPYC).", "Our DFT code, r²SCAN single point, 40 runs: from 10 s (132 atoms, 2 k-points) to 83 s (220 atoms, 6 k-points) on 16 vCPUs, summing to 18 min.", "Our DFT code, r²SCAN DFPT permittivity and Born charges with their ground state (44 atoms, 16 k-points, 72-point k-mesh for the field's response in a reduced basis): 11 min on 16 vCPUs (Intel Xeon).", "phono3py and FourPhonon, phonon Boltzmann transport with three-phonon scattering and randomly sampled four-phonon processes, after a fit of force constants to given forces (44 atoms, 75 three-phonon q-points): 5.2 min on 16 vCPUs (Intel Xeon).", "Together these used 9.0 vCPU-hours."]}}